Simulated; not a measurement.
{"formula": "Zr2TiAl3", "space_group": "P6_3/mmc", "property": "electric field gradients and quadrupole couplings", "method": {"name": "r²SCAN", "program": "dft", "known_error": "In our tests on 74 crystals, none a known magnet or with a U, 83 quadrupole couplings lay typically 10% from the measured ones, but small ones can be far off, and in four salts with nearly degenerate d orbitals Fe's Mössbauer splittings were mostly 1.6 to 3 times too large."}, "notes": ["The gradients are for atoms at rest. Vzz is the tensor's principal value of largest size. A coupling is the size of eQVzz/h, for the isotope's tabulated quadrupole moment Q (Stone, IAEA, INDC(NDS)-0833, 2021).", "The gradients are those of the magnetic state, whose order, uneven filling of the orbitals or slight distortion can give a site a gradient or an asymmetry that the structure's symmetry forbids. Where it makes a site's atoms differ, the largest is given. An NQR line leaves out the hyperfine field of that order, which would split it.", "The remaining notes are on the crystal's structure and ground state.", "r²SCAN can give a metal moments that are too large, or that the real one lacks, and can choose the wrong order."], "caution": "Some of these results are doubtful; see the notes after them.", "structure": {"cell": {"a": 5.413, "c": 8.715}, "sites": [["Zr", "4f", "1/3", "2/3", 0.0534], ["Ti", "2a", 0, 0, 0], ["Al", "6h", 0.8287, 0.6574, 0.25]], "relaxed_in": "r²SCAN", "starting_structure": "a calculated one from the Alexandria database"}, "values": {"sites": {"Zr": {"Vzz_1e21_V_per_m2": 3.05, "asymmetry": 0.0, "isotope": "91Zr", "quadrupole_coupling_size_MHz": 13.0, "highest_NQR_line_MHz": 3.89}, "Ti": {"Vzz_1e21_V_per_m2": 3.45, "asymmetry": 0.0, "isotope": "49Ti", "quadrupole_coupling_size_MHz": 20.6, "highest_NQR_line_MHz": 4.41}, "Al": {"Vzz_1e21_V_per_m2": -2.23, "asymmetry": 0.43, "Vzz_axis": "along c", "isotope": "27Al", "quadrupole_coupling_size_MHz": 7.91, "highest_NQR_line_MHz": 2.3}}}, "ground_state": {"method": "r²SCAN", "program": "dft", "energy_above_hull_meV_per_atom": 33, "magnetic_order": "ferromagnetic"}, "notes_on_the_results": {"notes": ["By Löwdin's projections, Al's p orbital along the axis of Vzz holds 0.98 electrons, and the two across it 0.77 each on average. These counts move charge from anions to cations, so they compare only between sites with like neighbours, and to about 0.03 electron. In our tests such counts followed large changes of a gradient, but not always those of about 10%.", "At Zr and Ti, a coarser mesh of k-points may change the gradient by up to a quarter, or by 0.04 × 10²¹ V/m² where it is small."]}, "run_times": {"this_property": ["r²SCAN single point with electric field gradients, 2 runs (12 atoms, spin-polarised): 22 s (486 k-points) and 28 s (1,152 k-points) on 16 vCPUs (AMD EPYC).", "r²SCAN single point (12 atoms, 600 k-points, spin-polarised): 21 s on 16 vCPUs (AMD EPYC).", "Together these used 19 vCPU-minutes."]}}